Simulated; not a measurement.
{"formula": "Hf2S3", "space_group": "R-3", "property": "band gap", "method": {"name": "HSE06, without phonons or spin–orbit coupling", "program": "dft", "known_error": "In our tests HSE06 closed several narrow gaps, of up to 0.3 eV, and an optical one of 0.75 eV. A zero can also be false where the real crystal has a lower symmetry."}, "notes": ["The calculation keeps the crystal's symmetry, so it could miss a gap that needs orbitals or charges to order, or atoms to pair."], "caution": "The crystal's structure or ground state is in some doubt; see the notes after the results.", "values": {"band_gap_eV": 0.0}, "structure": {"cell": {"a": 6.194, "c": 18.308}, "sites": [["Hf", "3a", 0, 0, 0], ["Hf", "3b", 0, 0, 0.5], ["Hf", "6c", 0, 0, 0.1685], ["S", "18f", 0.0025, 0.3375, 0.2506]], "relaxed_in": "r²SCAN", "starting_structure": "a guess, made by putting other elements into another crystal's structure, and relaxing or resizing it with learned potentials"}, "ground_state": {"method": "r²SCAN", "program": "dft", "energy_above_hull_meV_per_atom": 43, "band_gap_eV": 0.0, "band_gap_with_spin_orbit_eV": 0.0, "magnetic_order": "none"}, "notes_on_the_results": {"notes": ["The remaining notes are on the crystal's structure and ground state.", "Another structure of this formula, one built by analogy with a form of Hf₂Se₃, in space group Cc, lies 40 meV per atom below the crystal."]}, "run_times": {"this_property": ["HSE06 single point with band energies (10 atoms, 81 k-points, bands at 4 k-points): 36 s on 16 vCPUs (AMD EPYC)."]}}